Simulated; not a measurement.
{"formula": "Ni2RhGe", "space_group": "P2_1", "property": "relaxed structure and formation energy", "method": {"name": "r²SCAN", "program": "dft", "known_error": "On magnetic metals in our tests, it missed measured formation enthalpies by 0.08 eV per atom and volumes by 2% on average. Its competing phases and elements may have used any of our builds. Put on one zero, their energies agreed within 0.13 meV per atom in nine of ten, but about one magnetic run in fifty ended in another state."}, "notes": ["A learned potential took the relaxation's first steps, and DFT finished it. No distortion of lower symmetry was looked for, except any that an order of spins or orbitals brings, so the crystal may be unstable against one.", "The hull is built from a list of measured and predicted phases of these elements, in the same method. Most of those were relaxed by a learned potential and then loosely by DFT, which in a few left the potential's cell as it was.", "In our tests the cohesive energies of 22 transition metals missed by 0.4 eV per atom on average, and a compound carries its elements' errors in proportion.", "The states at the Fermi level are averaged over about 0.1 eV.", "A label such as Ni1 counts that element's sites, in the structure's order.", "The formation energy is relative to ferromagnetic fcc Ni, fcc Rh and diamond Ge.", "Our list of phases has no other structure of this formula, so none was compared."], "caution": "Some of these results are doubtful; see the notes after them.", "values": {"formation_energy_eV_per_atom": -0.248, "energy_above_hull_meV_per_atom": 71, "cohesive_energy_eV_per_atom": 4.9, "band_gap_eV": 0.0, "states_at_fermi_level_per_eV_per_atom": 0.83, "unenhanced_sommerfeld_coefficient_mJ_per_K2_per_mol_of_atoms": 1.96, "density_g_per_cm3": 10.06, "volume_Å3_per_atom": 12.09, "magnetic_order": "antiferromagnetic", "kind_of_order_is_decided_in_this_method": true, "net_moment_μB_per_formula_unit": 0.0, "dimensions_of_bonding": 3, "is_polar": false, "nearest_neighbours_Å": {"Ni–Ge": 2.37, "Rh–Ge": 2.48}, "neighbours": {"Ni1": "3 Ge (1 at 2.37, 1 at 2.67 and 1 at 2.68 Å), 4 Rh at 2.51 to 2.58 Å and 4 Ni at 2.52 to 2.57 Å", "Ni2": "4 Ge (2 at 2.49, 1 at 2.58 and 1 at 2.59 Å), 4 Ni at 2.52 to 2.57 Å and 5 Rh at 2.66 to 2.86 Å", "Rh": "4 Ge (2 at 2.48 and 2 at 2.60 Å) and 9 Ni at 2.51 to 2.86 Å", "Ge": "7 Ni at 2.37 to 2.68 Å and 4 Rh (2 at 2.48 and 2 at 2.60 Å)"}, "shortest_distances_of_other_pairs_Å": {"Ge–Ge": 3.61, "Rh–Rh": 3.85}, "lowest_mixture_of_other_formulas": [{"formula": "NiRhGe", "space_group": "Pnma", "share_of_atoms": 0.75, "formation_energy_eV_per_atom": -0.426, "structure_is_from": "OQMD"}, {"formula": "Ni", "share_of_atoms": 0.25}], "energy_above_that_mixture_meV_per_atom": 71}, "structure": {"cell": {"a": 4.282, "b": 5.35, "c": 4.291, "beta": 100.34}, "sites": [["Ni", "2a", 0.2112, 0, 0.2105], ["Ni", "2a", 0.2809, 0.7489, 0.7181], ["Rh", "2a", 0.2824, 0.2517, 0.715], ["Ge", "2a", 0.2221, 0.5004, 0.2201]], "relaxed_in": "r²SCAN", "before_relaxation": {"source": "a calculated one from the Alexandria database", "space_group": "I-4m2", "cell": {"a": 3.793, "c": 6.955}, "sites": [["Ni", "2a", 0, 0, 0], ["Ni", "2c", 0, 0.5, 0.25], ["Rh", "2b", 0, 0, 0.5], ["Ge", "2d", 0, 0.5, 0.75]]}}, "notes_on_the_results": {"notes": ["The crystal's structure is within 0.1 Å of space group C222_1.", "The crystal's relaxation began in space group I-4m2 with 4 atoms in the primitive cell, and didn't keep that symmetry.", "DFT often gives a metal weak moments that the real one lacks, so this one's may not be real.", "Against the structure on which the magnetic orders were first compared, the lowest one's relaxation strains the crystal by up to 1.3% and shifts atoms by up to 0.22 Å."]}, "run_times": {"relaxation_and_ground_state": ["The learned potential PET-OMat, first guess at the structure, which DFT may not use (4 atoms): 5 s on 4 vCPUs (AMD EPYC).", "r²SCAN single point, 19 runs: from 7 s (4 atoms, 800 k-points, light settings) to 42 s (8 atoms, 400 k-points, spin-polarised, light settings) on 4 vCPUs (Intel Xeon), summing to 6.3 min.", "r²SCAN single point, 14 runs (spin-polarised): from 11 s (8 atoms, 500 k-points, light settings) to 2.6 min (16 atoms, 1,200 k-points) on 16 vCPUs, summing to 12 min.", "r²SCAN relaxation, 2 runs (4 atoms, 800 k-points, spin-polarised): 22 s (4 steps) and 33 s (6 steps) on 4 vCPUs (Intel Xeon).", "r²SCAN relaxation, 9 runs (spin-polarised): from 26 s (8 atoms, 400 k-points, 6 steps) to 3.1 min (16 atoms, 216 k-points, 12 steps) on 16 vCPUs, summing to 10 min.", "r²SCAN single point with band energies (16 atoms, 1,200 k-points, bands at 343 k-points, spin-polarised): 98 s on 16 vCPUs (AMD EPYC).", "Together these used 6.7 vCPU-hours."]}}